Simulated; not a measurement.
{"fragment": "tmm", "formula": "C4H6", "abbreviations": {"tmm": "trimethylenemethane, C4H6"}, "face": "ε-TaN(10-11)", "about": "Part of a network of reactions for the thermal atomic layer deposition of TaN on itself. The slab was cut from the crystal at rev-vdW-DF2's lattice (a = 5.210, c = 2.913 Å), and is 9.2 Å thick, with its lowest 58% of atoms held and N outermost. In rev-vdW-DF2 it had the lowest surface energy of 12 endings with the film's own formula, of 4 low-index faces that aren't polar, each in its smallest cell. In rev-vdW-DF2's tests of this slab with Cl, CO and an adatom, a finer k-mesh than the energies' moved an energy of adsorption by up to 0.02 eV (0.7%), a wider cell (where the site was the same) by 0.006 eV (0.3%), and more held layers by 0.03 eV (1.1%), where the percentages are of those energies' mean size. Vibrations are taken on a rigid slab, so by the reduced mass the stretch of a bond to one of its N, other than H's, can be a quarter or more too low. The film is taken to be this form of the crystal, though it may grow in another, or be amorphous.", "method": "Plane-wave PAW DFT. rev-vdW-DF2 made the structures and vibrations, from starts that learned potentials proposed, and r²SCAN+rVV10, optB88-vdW and RPBE are single points on those structures. optB88-vdW is close kin to rev-vdW-DF2, so their agreement shows little, and RPBE has no dispersion, so it binds large fragments too weakly. A star marks what is adsorbed. Each fragment is alone in its cell on a clean face, where a film that grows is crowded and rough. Energies are electronic, with no zero-point energy unless they say so. The slab is Ta48N48, with its lowest 56 atoms held, in a cell of 1.12 nm² by 25 Å, with a dipole correction. Its k-mesh is 2×2 shifted for structures and 3×3 shifted for energies, which are extrapolated from a Gaussian smearing of 0.2 eV. Each energy had a search for lower electronic states. rev-vdW-DF2's also tested for a magnet, and the other methods have spin only where it found one. Free molecules and solids were relaxed in rev-vdW-DF2 too, in cells and meshes of their own, and each method has one cutoff for them and the slab. Atoms count as bonded within 1.22 times the sum of their covalent radii plus 0.1 Å, and hollows of different stacking aren't told apart. Wavenumbers are with the slab held still, so by the reduced mass the stretch of a bond to one of its atoms is too low, by up to about half where that atom is much the lighter.", "search": "The learned potential PET-MAD relaxed 112 starts, which were made by docking it at random sites. It then tried 64 changes to the lowest. Another learned potential relaxed 144 more starts. DFT relaxed 2 of the proposed structures.", "known_errors": ["Against 9 binding energies of H, O and small molecules on Ru, Rh and Ir, derived from measurements, the mean absolute error was 0.33 eV (29% of the mean size) in rev-vdW-DF2, 0.49 (43%) in r²SCAN+rVV10, 0.33 (29%) in optB88-vdW and 0.29 (25%) in RPBE. In rev-vdW-DF2, all of them were too strong. RPBE's error is mostly that of NH₃ and two alkanes, which it binds too weakly or not at all. In rev-vdW-DF2, 7 differences between them of over 0.2 eV (0.61 on average) were 25% off, and 100% had the right sign. So rev-vdW-DF2 missed our pass mark (0.2 eV and 25%, with differences under 50% off and 85% right in sign). Trends between faces are barely tested. No measured case had a halogen, a precursor or a large ligand, or was on Mo or a compound.", "A random 75 early fragments were searched again, about three times as hard and from another seed. In rev-vdW-DF2 that found a state over 0.1 eV lower (3% of a mean formation energy) in 6 of them, by at most 0.8 eV. The larger ones among them had had about 50 to 65 starts on PET-MAD, where later ones have 112."], "first_starts_that_became_something_else_on_PET-MAD": {"cyclo[C(CH2)CH2CH2]*": 6}, "formation_energy_eV": {"reaction": "4 CH4(g) → tmm* + 5 H2(g)", "rev-vdW-DF2": 1.83, "r²SCAN+rVV10": 2.01, "optB88-vdW": 1.78, "RPBE": 3.45, "range": "1.67 eV, 74% of their mean size (0.23 eV without RPBE)", "signs": "agree"}, "in_rev-vdW-DF2": {"bonded": "C to 2 Ta; C to 1 Ta (×3)", "bonds_to_the_slab_Å": {"C1–Ta(s)": [2.39, 2.53], "C4–Ta(s)": [2.46], "C5–Ta(s)": [2.34], "C8–Ta(s)": [2.36]}, "own_bonds_Å": {"C1–C4": 1.46, "C4–C5": 1.45, "C4–C8": 1.41}, "bader_charge_e": -0.9, "bader_charges_e": {"C1": -0.45, "C4": -0.08, "C5": -0.31, "C8": -0.27}, "work_function_eV": {"clean": 4.28, "with_it": 4.1}, "d_band_centre_of_the_bonded_atoms_when_clean_eV": 0.94, "largest_move_of_a_slab_atom_Å": 0.13, "wavenumbers_cm-1": "102 152 220 304 311 361 417 471 605 649 677 717 818 879 892 971 1002 1031 1060 1295 1337 1393 1418 1460 2931 2937 3025 3051 3056 3120", "poses_and_their_eV_above_it_on_the_structures_mesh": [["C to 2 Ta; C to 1 Ta (×3)", 0.0], ["C to 1 Ta (×2); C to 2 Ta; H to 1 Ta", 0.2]], "structure_Å": "C1 0.00 0.00 1.05; H2 0.30 -1.06 1.10; H3 0.78 0.63 1.49; C4 -1.35 0.25 1.55; C5 -2.33 -0.82 1.44; H6 -1.89 -1.81 1.67; H7 -3.24 -0.65 2.02; C8 -1.67 1.60 1.79; H9 -0.87 2.26 2.15; H10 -2.69 1.88 2.05; Ta(s) 0.41 -1.03 -1.22; Ta(s) -0.92 1.62 -0.45; Ta(s) -3.10 -1.04 -0.76"}, "run_times": ["a search for a fragment's poses with the learned potential PET-MAD (106 atoms): 373 s on 16 vCPUs (AMD EPYC).", "relaxations with a learned potential, and not DFT (106 atoms): 17 s on one shared H100.", "rev-vdW-DF2 relaxation of a slab, 3 runs (96 to 106 atoms): 72 to 186 s each on 16 vCPUs (AMD EPYC, Intel Xeon).", "rev-vdW-DF2 single point on a slab, with a search for lower electronic states, 3 runs (96 to 106 atoms): 51 to 1,028 s each on 16 vCPUs (AMD EPYC, Intel Xeon).", "r²SCAN+rVV10 single point on a slab, with a search for lower electronic states, 2 runs (96 to 106 atoms): 514 to 732 s each on 16 vCPUs (Intel Xeon).", "optB88-vdW single point on a slab, with a search for lower electronic states, 2 runs (96 to 106 atoms): 78 to 351 s each on 16 vCPUs (AMD EPYC, Intel Xeon).", "RPBE single point on a slab, with a search for lower electronic states, 2 runs (96 to 106 atoms): 68 to 153 s each on 16 vCPUs (AMD EPYC, Intel Xeon).", "rev-vdW-DF2 force constants of an adsorbate by finite differences in the DFT code, 2 runs (106 atoms): 815 to 2,408 s each on 16 vCPUs (AMD EPYC, Intel Xeon)."]}